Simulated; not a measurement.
{"formula": "ZrPt6Zn", "space_group": "P4/mmm", "property": "relaxed structure and formation energy", "method": {"name": "r²SCAN", "program": "our DFT code", "known_error": "On alloys and other crystals with few anions or none in our tests, it missed measured formation enthalpies by 0.05 eV per atom and volumes by 1.5% on average. Its competing phases and elements may have used any of our builds. Put on one zero, their energies agreed within 0.13 meV per atom in nine of ten, but about one magnetic run in fifty ended in another state."}, "notes": ["A learned potential took the relaxation's first steps, and DFT finished it. No distortion of lower symmetry was looked for, except any that an order of spins or orbitals brings, so the crystal may be unstable against one.", "The values with spin–orbit coupling rest on a further run, with no atom moved. All the others leave it out. In our tests on six compounds, our DFT code and VASP differed by 0.01 eV per atom on average in the coupling's effect on the formation energy.", "The hull is built from a list of measured and predicted phases of these elements, in the same method. Most of those were relaxed by a learned potential and then loosely by DFT, which in a few left the potential's cell as it was.", "In our tests the cohesive energies of 22 transition metals missed by 0.4 eV per atom on average, and a compound carries its elements' errors in proportion.", "The states at the Fermi level are averaged over about 0.1 eV.", "A label such as Pt1 counts that element's sites, in the structure's order.", "The formation energy is relative to ω-Zr (lower in r²SCAN than its usual form), fcc Pt and hcp Zn.", "Our list of phases has no other structure of this formula, so none was compared."], "values": {"formation_energy_eV_per_atom": -0.781, "energy_above_hull_meV_per_atom": 0, "cohesive_energy_eV_per_atom": 5.94, "band_gap_eV": 0.0, "states_at_fermi_level_per_eV_per_atom": 0.66, "unenhanced_sommerfeld_coefficient_mJ_per_K2_per_mol_of_atoms": 1.56, "density_g_per_cm3": 17.76, "volume_Å3_per_atom": 15.51, "magnetic_order": "none", "formation_energy_with_spin_orbit_eV_per_atom": -0.75, "band_gap_with_spin_orbit_eV": 0.0, "states_at_fermi_level_with_spin_orbit_per_eV_per_atom": 0.7, "dimensions_of_bonding": 3, "is_polar": false, "nearest_neighbours_Å": {"Pt–Pt": 2.76, "Pt–Zn": 2.76, "Zr–Pt": 2.82}, "neighbours": {"Zr": "12 Pt at 2.82 Å [cuboctahedron]", "Pt1": "4 Zr at 2.82 Å and 8 Pt at 2.82 Å [cuboctahedron]", "Pt2": "8 Pt at 2.76 Å and 4 Zn at 2.82 Å [cuboctahedron]", "Pt3": "8 Pt (2 at 2.76 and 6 at 2.82 Å), 2 Zn at 2.76 Å and 2 Zr at 2.82 Å [cuboctahedron]", "Zn": "12 Pt (8 at 2.76 and 4 at 2.82 Å) [cuboctahedron]"}, "shortest_distances_of_other_pairs_Å": {"Zr–Zn": 3.91, "Zr–Zr": 3.98, "Zn–Zn": 3.98}, "lowest_mixture_of_other_formulas": [{"formula": "ZrPt9Zn2", "space_group": "P4/mmm", "share_of_atoms": 0.5, "formation_energy_eV_per_atom": -0.635, "structure_is_from": "Alexandria"}, {"formula": "Zr2Pt9Zn", "space_group": "P4/mmm", "share_of_atoms": 0.5, "formation_energy_eV_per_atom": -0.894, "structure_is_from": "Alexandria"}], "energy_above_that_mixture_meV_per_atom": -16}, "structure": {"cell": {"a": 3.983, "c": 7.825}, "sites": [["Zr", "1a", 0, 0, 0], ["Pt", "1c", 0.5, 0.5, 0], ["Pt", "1d", 0.5, 0.5, 0.5], ["Pt", "4i", 0, 0.5, 0.2558], ["Zn", "1b", 0, 0, 0.5]], "relaxed_in": "r²SCAN", "before_relaxation": {"source": "a calculated one from the Alexandria database", "space_group": "P4/mmm", "cell": {"a": 4.011, "c": 7.912}, "sites": [["Zr", "1a", 0, 0, 0], ["Pt", "1c", 0.5, 0.5, 0], ["Pt", "1d", 0.5, 0.5, 0.5], ["Pt", "4i", 0, 0.5, 0.2552], ["Zn", "1b", 0, 0, 0.5]]}}, "notes_on_the_results": {"notes": ["The relaxed crystal is itself among the listed phases, one from Alexandria.", "No lower state came from starting with parallel or opposed spins."]}, "run_times": {"relaxation_and_ground_state": ["The learned potential PET-MAD, first guess at the structure, which DFT may not use (8 atoms): 9 s on 4 vCPUs (AMD EPYC).", "Our DFT code, r²SCAN single point, 11 runs (8 atoms): from 6 s (294 k-points, light settings) to 19 s (294 k-points, spin-polarised, light settings) on 4 vCPUs (AMD EPYC), summing to 2.4 min.", "Our DFT code, r²SCAN single point (16 atoms, 196 k-points, spin-polarised, light settings): 14 s on 16 vCPUs (AMD EPYC).", "Our DFT code, r²SCAN relaxation (8 atoms, 294 k-points, 4 steps): 12 s on 4 vCPUs (AMD EPYC).", "Our DFT code, r²SCAN single point with band energies (8 atoms, 384 k-points, bands at 178 k-points): 16 s on 4 vCPUs (AMD EPYC).", "Our DFT code, r²SCAN single point with density of states (8 atoms, 144 k-points, 1,152-point k-mesh for the density of states): 12 s on 4 vCPUs (AMD EPYC).", "Our DFT code, r²SCAN+SOC single point with density of states (8 atoms, 144 k-points, 1,152-point k-mesh for the density of states): 16 s on 16 vCPUs (AMD EPYC).", "Together these used 21 vCPU-minutes."]}}